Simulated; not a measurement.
{"formula": "Ba3Mg2Sb4", "space_group": "C2/m", "property": "plasma frequency and Fermi velocity", "method": {"name": "r²SCAN+rVV10", "program": "The DFT code and BoltzTraP2 26.3.1", "known_error": "In our tests on 28 metals, its plasma frequencies missed the measured ones by 13% in the median and were mostly too high, most of all in the magnets Fe and FeSn, at 1.7 and 2.6 times the measured."}, "notes": ["BoltzTraP2 interpolated the bands from 11776 irreducible k-points. The sums over the Fermi surface are at 300 K, without spin–orbit coupling. The plasma frequency is Drude's, unscreened. All electrons are taken to have one mean free path λ, which isn't calculated. Correlations that make electrons heavier are left out."], "caution": "Some of these results are doubtful; see the notes after them.", "values": {"plasma_frequency_eV": 0.8, "rms_fermi_velocity_1e5_m_per_s": 2.93, "resistivity_times_mean_free_path_1e-16_ohm_m2": 247, "lowest_plasma_frequency_eV": 0.23, "highest_plasma_frequency_eV": 1.08, "resistivity_times_mean_free_path_along_best_axis_1e-16_ohm_m2": 144, "resistivity_times_mean_free_path_along_worst_axis_1e-16_ohm_m2": null}, "structure": {"cell": {"a": 18.062, "b": 4.847, "c": 7.8, "beta": 112.28}, "sites": [["Ba", "2a", 0, 0, 0], ["Ba", "4i", 0.1403, 0, 0.5727], ["Mg", "4i", 0.3234, 0, 0.024], ["Sb", "4i", 0.2076, 0, 0.1935], ["Sb", "4i", 0.4892, 0, 0.3102]], "relaxed_in": "r²SCAN+rVV10", "starting_structure": "a calculated one from the Open Quantum Materials Database"}, "ground_state": {"method": "r²SCAN+rVV10", "program": "dft", "energy_above_hull_meV_per_atom": 0, "magnetic_order": "none"}, "notes_on_the_results": {"notes": ["The plasma frequency is 1.08 eV at 2° from c, 0.84 along b and 0.23 at 2° from the normal to the bc plane, with a root mean square of 0.80. On their own k-mesh, these sums have 0.10 states per eV and atom at the Fermi level.", "The resistivity times λ is 144 × 10⁻¹⁶ Ω m² at 2° from c, 214 along b and 2000 at 2° from the normal to the bc plane, with a harmonic mean of 247. A product of over 999 isn't given as a value, since it is only rough, and the k-mesh's noise can make it far too low.", "In this method it has few carriers, whose number rests on a slight overlap of the bands, so these figures are only rough.", "The remaining notes are on the crystal's structure and ground state.", "The ground state's bands, in r²SCAN+rVV10, touch or overlap only slightly, and that functional can close a real gap."]}, "run_times": {"this_property": ["r²SCAN+rVV10 single point with band energies, 16 runs (9 atoms, 160 k-points): from 13 s (bands at 72 k-points) to 1.8 min (bands at 2,355 k-points) on 16 vCPUs, summing to 15 min.", "BoltzTraP2, band interpolation and Boltzmann transport, 4 runs (9 atoms, 3 bands): from 2 s (72 irreducible k-points) to 9 s (1,429 irreducible k-points) on 4 vCPUs (AMD EPYC), summing to 17 s.", "BoltzTraP2, band interpolation and Boltzmann transport, 2 runs (9 atoms, 3 bands): 31 s (3,958 irreducible k-points) and 7.0 min (11,776 irreducible k-points) on 32 vCPUs.", "Together these used 8.0 vCPU-hours."]}}